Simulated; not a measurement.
{"material": "amorphous Si₆₃N₃₇ at 2.671 g/cm³", "family": "covalent amorphous films", "design": {"base": "Si", "second": "N", "second_percent": 37, "third": null, "third_percent": 0, "fourth": null, "fourth_percent": 0, "packing": 99}, "nominal_atomic_percent": {"N": 37.0, "Si": 63.0}, "method": "Learned potentials (NEPs) cooled 6 melts of about 100 atoms (starting temperature 3400 to 3600 K) at 6.1 to 25 K/ps, at the design's density. Of several coolings of each, the amorphous one of lowest energy was annealed by the learned potential PET-MAD. The amorphous ones were 6 from NEP89. r²SCAN+rVV10 then relaxed each glass's atoms at 0 K. Springs hindered gas molecules from forming while it was hot, and where there is Si they also hinder any O from bonding to C or H. The density is an input. So fast a quench leaves far more dangling bonds than a real film has, and the composition may really crystallise or unmix. VASP then calculated the cells in r²SCAN+rVV10 at one k-point, without spin. A cell counts as relaxed if no force is over 0.15 eV/Å. A learned potential proposes how the ions follow a strain or a field, and directions in which it slides are pinned. That can leave one cell's modulus a fifth too high. The moduli are Voigt's averages, an upper bound. Neighbours are counted within 0.4 Å of the sum of their covalent radii but not across four-membered rings, and their means are over the atoms other than hydrogen. The mean bond length averages each kind of bond's median, and leaves out bonds to hydrogen. The formation energy is from the elements' crystals and molecules, whose runs had their own cutoff and k-meshes, with no correction. The electrons' responses are plain r²SCAN's. The spectrum is of independent electrons on a finer mesh, with the empty bands raised by HSE06's shift. The index is at 633 nm, from ε∞ in a finite field, with that spectrum's dispersion. A defect's absorption can pull a cell's index below √ε∞.", "check_against_measurements": {"summary": "Against measurements on deposited films, at their measured densities, this method's mean error, and its root-mean-square error in a change, were: Young's modulus 15% high and 31% (9 cases, and 4 with no value); index 31% high and 76% (10 cases, and 7 with no value); dielectric constant κ 4% low and 23% (13 cases, and 1 with no value). Over amorphous materials of all sorts, they were 1% high and 2% for 50 bond lengths, and 1% high and 13% for 53 coordination numbers. The index did no better than predicting no change. No formation energy or thermal conductivity was compared.", "properties": {"Young's modulus": {"bar": "missed, with an error in a change of 31%, against a bar of 22% and 143% for predicting no change", "least_change_taken_as_resolved": "37%"}, "dielectric constant κ": {"bar": "missed, with an error in a change of 23%, against a bar of 15% and 40% for predicting no change", "least_change_taken_as_resolved": "27%"}, "mean bond length": {"bar": "missed, with an error in a change of 2.7% among films, against a bar of 2% and 22% for predicting no change", "least_change_taken_as_resolved": "4%"}, "mean coordination number": {"bar": "missed, with an error in a change of 13% (15% among films), against a bar of 10% and 69% for predicting no change", "least_change_taken_as_resolved": "17%"}}, "failed": {"refractive index": "an error in a change of 76%, against a bar of 3.5% and 18% for predicting no change"}}, "density_g_per_cm3": {"mean": 2.671, "standard_error": 0.0, "cells": 6}, "youngs_modulus_gpa": {"mean": 179.336, "standard_error": 4.829, "cells": 6}, "refractive_index": {"mean": 3.227, "standard_error": 0.16, "cells": 2}, "static_dielectric_constant": {"mean": 12.105, "standard_error": 0.056, "cells": 2}, "mean_coordination": {"mean": 3.627, "standard_error": 0.01, "cells": 6}, "mean_bond_length_angstrom": {"mean": 1.986, "standard_error": 0.003, "cells": 6}, "formation_energy_ev_per_atom": {"mean": -0.544, "standard_error": 0.011, "cells": 6}, "pressure_gpa": {"mean": -1.188, "standard_error": 0.304, "cells": 6}, "reuss_lower_bound_on_youngs_modulus_gpa": 174.19, "neighbours": {"N": {"Si": {"number": 3.009, "median_distance_angstrom": 1.749}}, "Si": {"N": {"number": 1.767, "median_distance_angstrom": 1.749}, "Si": {"number": 2.222, "median_distance_angstrom": 2.363}}}, "notes_on_the_results": {"remarks": ["Cell 1 gave no response to a field. The electrons didn't reach self-consistency.", "Cell 2 gave no response to a field. Its ε∞ was very uneven or far too large, as a level in the gap can make it, and is left out.", "HSE06's highest filled and lowest empty levels at Γ, which may be a defect's, lie 0.92, 0.58, 1.37, 1.07 eV apart in the cells. It puts the six levels on each side of the gap 0.45 eV further apart, on average, than r²SCAN does.", "The cells' own indices are 3.383, 3.064.", "These cells' mean spectrum absorbs at the index's wavelength (α is about 80,000 cm⁻¹), so that figure is the real part."]}, "run_times": ["melt and quenches on learned NEPs in LAMMPS, and an anneal on PET-MAD-S 1.6, 6 runs (98 to 102 atoms): 4,674 to 4,958 s each on 4 vCPUs (AMD EPYC).", "r²SCAN+rVV10 relaxation in VASP, 6 runs (98 to 102 atoms): 471 to 1,200 s each on 16 vCPUs (AMD EPYC).", "r²SCAN response to a field in VASP, with no result: 6,790 s on 16 vCPUs (AMD EPYC).", "r²SCAN+rVV10 elastic constants in VASP, 6 runs (98 to 102 atoms): 605 to 1,101 s each on 16 vCPUs (AMD EPYC, Intel Xeon).", "HSE06 levels in VASP, 4 runs (98 to 102 atoms): 133 to 180 s each on 16 vCPUs (AMD EPYC).", "r²SCAN optical spectrum in VASP, 4 runs (98 to 102 atoms): 395 to 586 s each on 16 vCPUs (AMD EPYC).", "r²SCAN response to a field in VASP, 3 runs (98 to 102 atoms): 843 to 2,887 s each on 16 vCPUs (AMD EPYC).", "r²SCAN+rVV10 force constants in VASP, 3 runs (98 to 102 atoms): 454 to 840 s each on 16 vCPUs (AMD EPYC, Intel Xeon)."]}